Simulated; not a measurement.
{"material": "amorphous Sn₀.₇Ta₀.₃O₂.₁₅ on GaN", "family": "amorphous insulators on GaN and silicon carbide", "design": {"channel": "GaN", "host": "Sn", "guest": "Ta", "share": 0.3, "nitrogen": 0}, "what": "one periodic stack of amorphous Sn₀.₇Ta₀.₃O₂.₁₅ and GaN(0001), with two interfaces", "formula": "Ga120Sn24Ta10H18N120O82", "method": "Quenched from the melt with the learned potential PET-MAD, and partly relaxed in r²SCAN with the channel's inner planes held. The barriers use this stack's line-up, HSE06 edges for the channel, and dielectric-dependent PBE0 edges for the vibrating glass. The channel is two mirrored halves, whose backs are capped with hydrogen and face each other across a gap.", "check_against_measurements": {"summary": "Barriers for holes were compared with 18 photoemission values from three groups, mostly of simple oxides on GaN. A change of insulator within one group's values was 0.63 eV off, against 1.03 eV for predicting no change, but among the metal oxides alone it was hardly better than predicting no change. Barriers for electrons failed the same check (1.6 eV off, no better than no change), and oxynitrides, the interface's own dipole and the other properties are unchecked.", "properties": {"barrier for holes": {"bar": "missed, with an error in a change of 0.63 eV, where 0.5 was allowed and predicting no change gives 1.03", "least_change_taken_as_resolved": "0.65 eV"}}, "failed": {"barrier for electrons": "an error in a change of 1.63 eV, against a bar of 0.50 and 1.60 for predicting no change"}}, "known_limit": "Against 12 measured cases on GaN and SiC, ten of this method's conduction edges were within about 0.8 eV, as often high as low. MgO's was about 3 eV too low, and that of an oxide of Al and Ti 1.5 eV too high. So a change in the barrier for electrons between insulators was no better than predicting none.", "caveats": ["By our own rule, a cell is partly crystallised if its cations' strongest Bragg peak is over half a perfect crystal's. Glassy ones have 0.15 to 0.4 of it, and some lie between.", "The hybrid's gaps of these glasses can miss those of real films by about 2 eV either way. Silica's is 9.9 eV against a measured 8.9 (Afanas'ev and Stesmans, 2000), and MgO's barriers on GaN are 2.3 eV for holes and 0.1 for electrons, against a measured 1.2 and 2.8 (Supardan and colleagues, 2019)."], "quench_ps": 14.1, "partly_crystallised": false, "strongest_bragg_peak_of_the_cations": 0.274, "barriers_ev": {"electrons": -0.052, "holes": 1.032}, "r2scan_gap_at_one_k_point_ev": 1.773, "largest_force_left_ev_angstrom": 0.078, "structure_from_learned_potential": {"lattice_angstrom": [[9.567, 5.524, 0.0], [-9.567, 5.524, 0.0], [0.0, 0.0, 46.035]], "sites_fractional": [["Ga", 0.9985, 0.4986, 0.6101], ["Ga", 0.1646, 0.8309, 0.6085], ["Ga", 0.0021, 0.002, 0.6082], ["Ga", 0.1632, 0.3321, 0.6089], ["Ga", 0.329, 0.665, 0.61], ["Ga", 0.3353, 0.1695, 0.6085], ["Ga", 0.5017, 0.5077, 0.6092], ["Ga", 0.6695, 0.8354, 0.6089], ["Ga", 0.4955, 0.0005, 0.6086], ["Ga", 0.6662, 0.3339, 0.6105], ["Ga", 0.8329, 0.6688, 0.6098], ["Ga", 0.8335, 0.1686, 0.6103], ["N", 0.1634, 0.6649, 0.595], ["N", 0.3296, 0.0002, 0.5953], ["N", 0.1694, 0.1666, 0.5945], ["N", 0.3326, 0.4995, 0.5957], ["N", 0.4996, 0.8331, 0.5962], ["N", 0.5015, 0.3384, 0.5962], ["N", 0.6686, 0.6699, 0.5951], ["N", 0.8352, 0.0024, 0.5955], ["N", 0.6628, 0.1678, 0.5955], ["N", 0.8319, 0.501, 0.5965], ["N", 0.9986, 0.8321, 0.5951], ["N", 0.9965, 0.3345, 0.595], ["Ga", 0.166, 0.6659, 0.5531], ["Ga", 0.3327, 1.0, 0.5529], ["Ga", 0.1671, 0.1668, 0.5527], ["Ga", 0.3331, 0.4997, 0.5533], ["Ga", 0.4997, 0.8329, 0.5535], ["Ga", 0.5007, 0.3342, 0.5534], ["Ga", 0.6672, 0.6672, 0.5529], ["Ga", 0.8337, 0.0008, 0.5532], ["Ga", 0.6665, 0.1673, 0.5534], ["Ga", 0.8334, 0.5, 0.5537], ["Ga", 0.9997, 0.8329, 0.553], ["Ga", 0.9992, 0.3335, 0.5532], ["N", 0.0, 0.5, 0.5392], ["N", 0.1667, 0.8333, 0.5392], ["N", 0.0, 0.0, 0.5392], ["N", 0.1667, 0.3333, 0.5392], ["N", 0.3333, 0.6667, 0.5392], ["N", 0.3333, 0.1667, 0.5392], ["N", 0.5, 0.5, 0.5392], ["N", 0.6667, 0.8333, 0.5392], ["N", 0.5, 0.0, 0.5392], ["N", 0.6667, 0.3333, 0.5392], ["N", 0.8333, 0.6667, 0.5392], ["N", 0.8333, 0.1667, 0.5392], ["Ga", 0.0, 0.5, 0.4966], ["Ga", 0.1667, 0.8333, 0.4966], ["Ga", 0.0, 0.0, 0.4966], ["Ga", 0.1667, 0.3333, 0.4966], ["Ga", 0.3333, 0.6667, 0.4966], ["Ga", 0.3333, 0.1667, 0.4966], ["Ga", 0.5, 0.5, 0.4966], ["Ga", 0.6667, 0.8333, 0.4966], ["Ga", 0.5, 0.0, 0.4966], ["Ga", 0.6667, 0.3333, 0.4966], ["Ga", 0.8333, 0.6667, 0.4966], ["Ga", 0.8333, 0.1667, 0.4966], ["N", 0.1667, 0.6667, 0.4827], ["N", 0.3333, 1.0, 0.4827], ["N", 0.1667, 0.1667, 0.4827], ["N", 0.3333, 0.5, 0.4827], ["N", 0.5, 0.8333, 0.4827], ["N", 0.5, 0.3333, 0.4827], ["N", 0.6667, 0.6667, 0.4827], ["N", 0.8333, 1.0, 0.4827], ["N", 0.6667, 0.1667, 0.4827], ["N", 0.8333, 0.5, 0.4827], ["N", 0.0, 0.8333, 0.4827], ["N", 1.0, 0.3333, 0.4827], ["Ga", 0.1667, 0.6667, 0.4402], ["Ga", 0.3333, 1.0, 0.4402], ["Ga", 0.1667, 0.1667, 0.4402], ["Ga", 0.3333, 0.5, 0.4402], ["Ga", 0.5, 0.8333, 0.4402], ["Ga", 0.5, 0.3333, 0.4402], ["Ga", 0.6667, 0.6667, 0.4402], ["Ga", 0.8333, 1.0, 0.4402], ["Ga", 0.6667, 0.1667, 0.4402], ["Ga", 0.8333, 0.5, 0.4402], ["Ga", 0.0, 0.8333, 0.4402], ["Ga", 1.0, 0.3333, 0.4402], ["N", 0.0, 0.5, 0.4263], ["N", 0.1667, 0.8333, 0.4263], ["N", 0.0, 0.0, 0.4263], ["N", 0.1667, 0.3333, 0.4263], ["N", 0.3333, 0.6667, 0.4263], ["N", 0.3333, 0.1667, 0.4263], ["N", 0.5, 0.5, 0.4263], ["N", 0.6667, 0.8333, 0.4263], ["N", 0.5, 0.0, 0.4263], ["N", 0.6667, 0.3333, 0.4263], ["N", 0.8333, 0.6667, 0.4263], ["N", 0.8333, 0.1667, 0.4263], ["Ga", 0.0, 0.5, 0.3838], ["Ga", 0.1667, 0.8333, 0.3838], ["Ga", 0.0, 0.0, 0.3838], ["Ga", 0.1667, 0.3333, 0.3838], ["Ga", 0.3333, 0.6667, 0.3838], ["Ga", 0.3333, 0.1667, 0.3838], ["Ga", 0.5, 0.5, 0.3838], ["Ga", 0.6667, 0.8333, 0.3838], ["Ga", 0.5, 0.0, 0.3838], ["Ga", 0.6667, 0.3333, 0.3838], ["Ga", 0.8333, 0.6667, 0.3838], ["Ga", 0.8333, 0.1667, 0.3838], ["N", 0.1667, 0.6667, 0.3699], ["N", 0.3333, 1.0, 0.3699], ["N", 0.1667, 0.1667, 0.3699], ["N", 0.3333, 0.5, 0.3699], ["N", 0.5, 0.8333, 0.3699], ["N", 0.5, 0.3333, 0.3699], ["N", 0.6667, 0.6667, 0.3699], ["N", 0.8333, 1.0, 0.3699], ["N", 0.6667, 0.1667, 0.3699], ["N", 0.8333, 0.5, 0.3699], ["N", 0.0, 0.8333, 0.3699], ["N", 1.0, 0.3333, 0.3699], ["H", 0.3333, 1.0, 0.3477], ["H", 0.1667, 0.1667, 0.3477], ["H", 0.3333, 0.5, 0.3477], ["H", 0.5, 0.8333, 0.3477], ["H", 0.6667, 0.6667, 0.3477], ["H", 0.6667, 0.1667, 0.3477], ["H", 0.8333, 0.5, 0.3477], ["H", 0.0, 0.8333, 0.3477], ["H", 1.0, 0.3333, 0.3477], ["Ga", 0.0008, 0.5016, 0.0008], ["Ga", 0.1674, 0.8344, 1.0], ["Ga", 0.001, 0.9993, 0.9988], ["Ga", 0.1716, 0.3353, 0.9983], ["Ga", 0.3346, 0.6665, 0.9986], ["Ga", 0.3353, 0.166, 0.0006], ["Ga", 0.5032, 0.4985, 0.0005], ["Ga", 0.6669, 0.8268, 0.9989], ["Ga", 0.5047, 0.0001, 0.9992], ["Ga", 0.665, 0.3298, 0.002], ["Ga", 0.8365, 0.6693, 0.0033], ["Ga", 0.8346, 0.1638, 0.9979], ["N", 0.1695, 0.6684, 0.0139], ["N", 0.3369, 0.9993, 0.0135], ["N", 0.1676, 0.1681, 0.0132], ["N", 0.3364, 0.5018, 0.0136], ["N", 0.5016, 0.832, 0.013], ["N", 0.4985, 0.3308, 0.0152], ["N", 0.667, 0.6643, 0.0151], ["N", 0.8329, 0.9949, 0.0129], ["N", 0.6704, 0.1636, 0.0144], ["N", 0.8332, 0.4982, 0.0144], ["N", 0.0039, 0.8369, 0.0152], ["N", 0.003, 0.3337, 0.0125], ["Ga", 0.1677, 0.6674, 0.0561], ["Ga", 0.3341, 0.9999, 0.056], ["Ga", 0.1666, 0.1671, 0.0558], ["Ga", 0.3336, 0.5004, 0.0558], ["Ga", 0.5002, 0.833, 0.0556], ["Ga", 0.4995, 0.3331, 0.0569], ["Ga", 0.6662, 0.6667, 0.0568], ["Ga", 0.8332, 0.999, 0.0554], ["Ga", 0.6674, 0.1654, 0.0563], ["Ga", 0.8335, 0.4995, 0.0567], ["Ga", 0.0013, 0.8349, 0.0568], ["Ga", 0.0004, 0.3328, 0.0555], ["N", 0.0, 0.5, 0.0703], ["N", 0.1667, 0.8333, 0.0703], ["N", 0.0, 0.0, 0.0703], ["N", 0.1667, 0.3333, 0.0703], ["N", 0.3333, 0.6667, 0.0703], ["N", 0.3333, 0.1667, 0.0703], ["N", 0.5, 0.5, 0.0703], ["N", 0.6667, 0.8333, 0.0703], ["N", 0.5, 0.0, 0.0703], ["N", 0.6667, 0.3333, 0.0703], ["N", 0.8333, 0.6667, 0.0703], ["N", 0.8333, 0.1667, 0.0703], ["Ga", 0.0, 0.5, 0.1128], ["Ga", 0.1667, 0.8333, 0.1128], ["Ga", 0.0, 0.0, 0.1128], ["Ga", 0.1667, 0.3333, 0.1128], ["Ga", 0.3333, 0.6667, 0.1128], ["Ga", 0.3333, 0.1667, 0.1128], ["Ga", 0.5, 0.5, 0.1128], ["Ga", 0.6667, 0.8333, 0.1128], ["Ga", 0.5, 0.0, 0.1128], ["Ga", 0.6667, 0.3333, 0.1128], ["Ga", 0.8333, 0.6667, 0.1128], ["Ga", 0.8333, 0.1667, 0.1128], ["N", 0.1667, 0.6667, 0.1267], ["N", 0.3333, 1.0, 0.1267], ["N", 0.1667, 0.1667, 0.1267], ["N", 0.3333, 0.5, 0.1267], ["N", 0.5, 0.8333, 0.1267], ["N", 0.5, 0.3333, 0.1267], ["N", 0.6667, 0.6667, 0.1267], ["N", 0.8333, 1.0, 0.1267], ["N", 0.6667, 0.1667, 0.1267], ["N", 0.8333, 0.5, 0.1267], ["N", 0.0, 0.8333, 0.1267], ["N", 1.0, 0.3333, 0.1267], ["Ga", 0.1667, 0.6667, 0.1692], ["Ga", 0.3333, 1.0, 0.1692], ["Ga", 0.1667, 0.1667, 0.1692], ["Ga", 0.3333, 0.5, 0.1692], ["Ga", 0.5, 0.8333, 0.1692], ["Ga", 0.5, 0.3333, 0.1692], ["Ga", 0.6667, 0.6667, 0.1692], ["Ga", 0.8333, 1.0, 0.1692], ["Ga", 0.6667, 0.1667, 0.1692], ["Ga", 0.8333, 0.5, 0.1692], ["Ga", 0.0, 0.8333, 0.1692], ["Ga", 1.0, 0.3333, 0.1692], ["N", 0.0, 0.5, 0.1832], ["N", 0.1667, 0.8333, 0.1832], ["N", 0.0, 0.0, 0.1832], ["N", 0.1667, 0.3333, 0.1832], ["N", 0.3333, 0.6667, 0.1832], ["N", 0.3333, 0.1667, 0.1832], ["N", 0.5, 0.5, 0.1832], ["N", 0.6667, 0.8333, 0.1832], ["N", 0.5, 0.0, 0.1832], ["N", 0.6667, 0.3333, 0.1832], ["N", 0.8333, 0.6667, 0.1832], ["N", 0.8333, 0.1667, 0.1832], ["Ga", 0.0, 0.5, 0.2257], ["Ga", 0.1667, 0.8333, 0.2257], ["Ga", 0.0, 0.0, 0.2257], ["Ga", 0.1667, 0.3333, 0.2257], ["Ga", 0.3333, 0.6667, 0.2257], ["Ga", 0.3333, 0.1667, 0.2257], ["Ga", 0.5, 0.5, 0.2257], ["Ga", 0.6667, 0.8333, 0.2257], ["Ga", 0.5, 0.0, 0.2257], ["Ga", 0.6667, 0.3333, 0.2257], ["Ga", 0.8333, 0.6667, 0.2257], ["Ga", 0.8333, 0.1667, 0.2257], ["N", 0.1667, 0.6667, 0.2396], ["N", 0.3333, 1.0, 0.2396], ["N", 0.1667, 0.1667, 0.2396], ["N", 0.3333, 0.5, 0.2396], ["N", 0.5, 0.8333, 0.2396], ["N", 0.5, 0.3333, 0.2396], ["N", 0.6667, 0.6667, 0.2396], ["N", 0.8333, 1.0, 0.2396], ["N", 0.6667, 0.1667, 0.2396], ["N", 0.8333, 0.5, 0.2396], ["N", 0.0, 0.8333, 0.2396], ["N", 1.0, 0.3333, 0.2396], ["H", 0.3333, 1.0, 0.2617], ["H", 0.1667, 0.1667, 0.2617], ["H", 0.3333, 0.5, 0.2617], ["H", 0.5, 0.8333, 0.2617], ["H", 0.6667, 0.6667, 0.2617], ["H", 0.6667, 0.1667, 0.2617], ["H", 0.8333, 0.5, 0.2617], ["H", 0.0, 0.8333, 0.2617], ["H", 1.0, 0.3333, 0.2617], ["O", 0.0282, 0.988, 0.6478], ["O", 0.2335, 0.9368, 0.7975], ["O", 0.3525, 0.3844, 0.8644], ["O", 0.4734, 0.9838, 0.6486], ["O", 0.7551, 0.2442, 0.8567], ["O", 0.3317, 0.6716, 0.9577], ["Ta", 0.4882, 0.3038, 0.7473], ["Sn", 0.1478, 0.5004, 0.9342], ["O", 0.7952, 0.1552, 0.6484], ["Sn", 0.2092, 0.3734, 0.7217], ["O", 0.0586, 0.1744, 0.7062], ["O", 0.0929, 0.8628, 0.9078], ["Sn", 0.7602, 0.8916, 0.8775], ["O", 0.5916, 0.1902, 0.7539], ["O", 0.2057, 0.3689, 0.9583], ["O", 0.8453, 0.8213, 0.8484], ["O", 0.1904, 0.8002, 0.8554], ["Sn", 0.9911, 0.6777, 0.936], ["O", 0.0005, 0.6549, 0.6941], ["Ta", 0.5974, 0.0657, 0.8439], ["O", 0.3523, 0.1846, 0.6502], ["O", 0.6309, 0.4796, 0.7607], ["O", 0.37, 0.3761, 0.7427], ["Sn", 0.0155, 0.8304, 0.6742], ["O", 0.6224, 0.7093, 0.801], ["Sn", 0.9068, 0.9986, 0.7314], ["O", 0.5229, 0.4872, 0.9611], ["O", 0.6324, 0.7752, 0.9595], ["O", 0.5332, 0.5362, 0.6497], ["O", 0.0958, 0.3797, 0.7525], ["Sn", 0.4415, 0.0233, 0.7819], ["O", 0.8444, 0.6908, 0.964], ["O", 0.5244, 0.5597, 0.9102], ["O", 0.1475, 0.8426, 0.9603], ["O", 0.0148, 0.5309, 0.9609], ["O", 0.5842, 0.7104, 0.8659], ["O", 0.1885, 0.2721, 0.8037], ["O", 0.1892, 0.0069, 0.6917], ["O", 0.8393, 0.1176, 0.7564], ["O", 0.4929, 0.9088, 0.8094], ["Ta", 0.8323, 0.8297, 0.8091], ["Sn", 0.3778, 0.0199, 0.6842], ["O", 0.1602, 0.8128, 0.649], ["O", 0.4321, 0.6574, 0.761], ["O", 0.3931, 0.7638, 0.8998], ["Ta", 0.1727, 0.0183, 0.9349], ["O", 0.6752, 0.9584, 0.9099], ["Sn", 0.5121, 0.8326, 0.937], ["O", 0.3693, 0.1694, 0.7746], ["O", 0.1373, 0.6603, 0.9118], ["O", 0.4584, 0.2319, 0.7072], ["O", 0.8006, 0.8305, 0.7594], ["O", 0.8524, 0.1428, 0.96], ["Sn", 0.4967, 0.3662, 0.6733], ["Sn", 0.4077, 0.7047, 0.8029], ["O", 0.6598, 0.3528, 0.6514], ["O", 0.8391, 0.3546, 0.7097], ["Ta", 0.6935, 0.6372, 0.9326], ["Sn", 0.0178, 0.2246, 0.781], ["O", 0.4882, 0.302, 0.9149], ["Sn", 0.3658, 0.3743, 0.9309], ["O", 0.3128, 0.3543, 0.6865], ["O", 0.0767, 0.336, 0.8556], ["O", 0.6856, 0.8423, 0.6497], ["O", 0.4489, 0.903, 0.7481], ["O", 0.8008, 0.5609, 0.9177], ["O", 0.0767, 0.087, 0.7589], ["Sn", 0.8426, 0.1624, 0.9183], ["O", 0.5772, 0.091, 0.6968], ["Ta", 0.4062, 0.5693, 0.8739], ["O", 0.9147, 0.2947, 0.805], ["O", 0.6751, 0.5153, 0.6951], ["O", 0.9874, 0.4996, 0.6509], ["O", 0.1084, 0.2761, 0.6452], ["O", 0.5129, 0.8202, 0.6901], ["O", 0.6768, 0.1932, 0.9121], ["O", 0.2043, 0.181, 0.9106], ["O", 0.8369, 0.6835, 0.651], ["Sn", 0.1496, 0.2114, 0.8685], ["O", 0.0363, 0.0108, 0.9591], ["O", 0.9839, 0.5474, 0.8352], ["O", 0.9845, 0.3582, 0.9116], ["O", 0.5614, 0.6661, 0.7163], ["O", 0.5121, 0.9939, 0.9584], ["Ta", 0.5319, 0.1794, 0.9332], ["O", 0.9401, 0.0218, 0.8058], ["Sn", 0.1585, 0.1661, 0.6703], ["Ta", 0.9361, 0.3638, 0.8418], ["O", 0.2738, 0.4749, 0.9071], ["O", 0.3345, 0.6091, 0.84], ["O", 0.9344, 0.0884, 0.8877], ["O", 0.1689, 0.0743, 0.8449], ["O", 0.5562, 0.1543, 0.8137], ["Sn", 0.6783, 0.6964, 0.6787], ["O", 0.2227, 0.6824, 0.7912], ["O", 0.3469, 0.0075, 0.9179], ["O", 0.7662, 0.0269, 0.7068], ["O", 0.4481, 0.9877, 0.8692], ["O", 0.9514, 0.759, 0.8012], ["Sn", 0.1112, 0.7346, 0.8158], ["O", 0.7041, 0.9777, 0.8449], ["O", 0.7914, 0.7962, 0.9116], ["O", 0.8694, 0.8426, 0.6993], ["O", 0.2482, 0.5732, 0.7087], ["O", 0.3314, 0.1542, 0.9599], ["Sn", 0.1691, 0.6497, 0.6739], ["Ta", 0.2739, 0.8453, 0.891], ["Sn", 0.6163, 0.6518, 0.7577], ["O", 0.2888, 0.8198, 0.7011], ["Sn", 0.8279, 0.4714, 0.6792], ["O", 0.6346, 0.2901, 0.964], ["Ta", 0.411, 0.7514, 0.723], ["Sn", 0.7309, 0.172, 0.7285], ["O", 0.2991, 0.6333, 0.6483], ["Sn", 0.1788, 0.0891, 0.8008], ["Sn", 0.6532, 0.9959, 0.6696]]}, "structure_after_r2scan": {"lattice_angstrom": [[9.567, 5.524, 0.0], [-9.567, 5.524, 0.0], [0.0, 0.0, 46.035]], "sites_fractional": [["Ga", 0.9978, 0.4991, 0.6101], ["Ga", 0.164, 0.8314, 0.6084], ["Ga", 0.0015, 0.0022, 0.6082], ["Ga", 0.1623, 0.3324, 0.6087], ["Ga", 0.3286, 0.6653, 0.6101], ["Ga", 0.3349, 0.1698, 0.6085], ["Ga", 0.5014, 0.5083, 0.6092], ["Ga", 0.6688, 0.8361, 0.6092], ["Ga", 0.4948, 0.0006, 0.6086], ["Ga", 0.6656, 0.3346, 0.6105], ["Ga", 0.8322, 0.6696, 0.6099], ["Ga", 0.8323, 0.1687, 0.6102], ["N", 0.1629, 0.6654, 0.595], ["N", 0.3292, 0.0007, 0.5953], ["N", 0.1689, 0.1669, 0.5946], ["N", 0.3322, 0.5001, 0.5958], ["N", 0.4992, 0.8336, 0.5963], ["N", 0.5011, 0.3388, 0.5963], ["N", 0.6683, 0.6708, 0.5953], ["N", 0.8347, 0.0026, 0.5956], ["N", 0.6621, 0.1684, 0.5956], ["N", 0.8314, 0.5018, 0.5967], ["N", 0.998, 0.8327, 0.5952], ["N", 0.9957, 0.3349, 0.5951], ["Ga", 0.1659, 0.6659, 0.553], ["Ga", 0.3328, 0.0001, 0.5528], ["Ga", 0.1671, 0.1668, 0.5527], ["Ga", 0.3331, 0.4999, 0.5533], ["Ga", 0.4998, 0.8331, 0.5535], ["Ga", 0.5007, 0.3343, 0.5534], ["Ga", 0.6673, 0.6674, 0.553], ["Ga", 0.8336, 0.0008, 0.5532], ["Ga", 0.6664, 0.1673, 0.5534], ["Ga", 0.8333, 0.5002, 0.5537], ["Ga", 0.9996, 0.833, 0.553], ["Ga", 0.9991, 0.3336, 0.5532], ["N", 0.0, 0.5, 0.5392], ["N", 0.1667, 0.8333, 0.5392], ["N", 0.0, 0.0, 0.5392], ["N", 0.1667, 0.3333, 0.5392], ["N", 0.3333, 0.6667, 0.5392], ["N", 0.3333, 0.1667, 0.5392], ["N", 0.5, 0.5, 0.5392], ["N", 0.6667, 0.8333, 0.5392], ["N", 0.5, 0.0, 0.5392], ["N", 0.6667, 0.3333, 0.5392], ["N", 0.8333, 0.6667, 0.5392], ["N", 0.8333, 0.1667, 0.5392], ["Ga", 0.0, 0.5, 0.4966], ["Ga", 0.1667, 0.8333, 0.4966], ["Ga", 0.0, 0.0, 0.4966], ["Ga", 0.1667, 0.3333, 0.4966], ["Ga", 0.3333, 0.6667, 0.4966], ["Ga", 0.3333, 0.1667, 0.4966], ["Ga", 0.5, 0.5, 0.4966], ["Ga", 0.6667, 0.8333, 0.4966], ["Ga", 0.5, 0.0, 0.4966], ["Ga", 0.6667, 0.3333, 0.4966], ["Ga", 0.8333, 0.6667, 0.4966], ["Ga", 0.8333, 0.1667, 0.4966], ["N", 0.1667, 0.6667, 0.4827], ["N", 0.3333, 1.0, 0.4827], ["N", 0.1667, 0.1667, 0.4827], ["N", 0.3333, 0.5, 0.4827], ["N", 0.5, 0.8333, 0.4827], ["N", 0.5, 0.3333, 0.4827], ["N", 0.6667, 0.6667, 0.4827], ["N", 0.8333, 1.0, 0.4827], ["N", 0.6667, 0.1667, 0.4827], ["N", 0.8333, 0.5, 0.4827], ["N", 0.0, 0.8333, 0.4827], ["N", 1.0, 0.3333, 0.4827], ["Ga", 0.1667, 0.6667, 0.4402], ["Ga", 0.3333, 1.0, 0.4402], ["Ga", 0.1667, 0.1667, 0.4402], ["Ga", 0.3333, 0.5, 0.4402], ["Ga", 0.5, 0.8333, 0.4402], ["Ga", 0.5, 0.3333, 0.4402], ["Ga", 0.6667, 0.6667, 0.4402], ["Ga", 0.8333, 1.0, 0.4402], ["Ga", 0.6667, 0.1667, 0.4402], ["Ga", 0.8333, 0.5, 0.4402], ["Ga", 0.0, 0.8333, 0.4402], ["Ga", 1.0, 0.3333, 0.4402], ["N", 0.0, 0.5, 0.4263], ["N", 0.1667, 0.8333, 0.4263], ["N", 0.0, 0.0, 0.4263], ["N", 0.1667, 0.3333, 0.4263], ["N", 0.3333, 0.6667, 0.4263], ["N", 0.3333, 0.1667, 0.4263], ["N", 0.5, 0.5, 0.4263], ["N", 0.6667, 0.8333, 0.4263], ["N", 0.5, 0.0, 0.4263], ["N", 0.6667, 0.3333, 0.4263], ["N", 0.8333, 0.6667, 0.4263], ["N", 0.8333, 0.1667, 0.4263], ["Ga", 0.0, 0.5, 0.3838], ["Ga", 0.1667, 0.8333, 0.3838], ["Ga", 0.0, 0.0, 0.3838], ["Ga", 0.1667, 0.3333, 0.3838], ["Ga", 0.3333, 0.6667, 0.3838], ["Ga", 0.3333, 0.1667, 0.3838], ["Ga", 0.5, 0.5, 0.3838], ["Ga", 0.6667, 0.8333, 0.3838], ["Ga", 0.5, 0.0, 0.3838], ["Ga", 0.6667, 0.3333, 0.3838], ["Ga", 0.8333, 0.6667, 0.3838], ["Ga", 0.8333, 0.1667, 0.3838], ["N", 0.1667, 0.6667, 0.3699], ["N", 0.3333, 1.0, 0.3699], ["N", 0.1667, 0.1667, 0.3699], ["N", 0.3333, 0.5, 0.3699], ["N", 0.5, 0.8333, 0.3699], ["N", 0.5, 0.3333, 0.3699], ["N", 0.6667, 0.6667, 0.3699], ["N", 0.8333, 1.0, 0.3699], ["N", 0.6667, 0.1667, 0.3699], ["N", 0.8333, 0.5, 0.3699], ["N", 0.0, 0.8333, 0.3699], ["N", 1.0, 0.3333, 0.3699], ["H", 0.3333, 1.0, 0.3477], ["H", 0.1667, 0.1667, 0.3477], ["H", 0.3333, 0.5, 0.3477], ["H", 0.5, 0.8333, 0.3477], ["H", 0.6667, 0.6667, 0.3477], ["H", 0.6667, 0.1667, 0.3477], ["H", 0.8333, 0.5, 0.3477], ["H", 0.0, 0.8333, 0.3477], ["H", 1.0, 0.3333, 0.3477], ["Ga", 0.9999, 0.5016, 0.001], ["Ga", 0.1668, 0.8337, 1.0], ["Ga", 0.0007, 0.9988, 0.9993], ["Ga", 0.1712, 0.3355, 0.9989], ["Ga", 0.334, 0.666, 0.9987], ["Ga", 0.3345, 0.1646, 0.0008], ["Ga", 0.5022, 0.498, 0.0008], ["Ga", 0.6665, 0.8271, 0.999], ["Ga", 0.5038, 0.9997, 0.9991], ["Ga", 0.6643, 0.3288, 0.0021], ["Ga", 0.8353, 0.6692, 0.0034], ["Ga", 0.834, 0.163, 0.998], ["N", 0.1691, 0.6681, 0.0139], ["N", 0.3364, 0.9983, 0.0135], ["N", 0.1677, 0.1678, 0.0133], ["N", 0.3361, 0.5018, 0.0137], ["N", 0.5013, 0.8319, 0.0128], ["N", 0.4979, 0.3302, 0.0151], ["N", 0.6661, 0.6644, 0.0151], ["N", 0.8329, 0.9948, 0.013], ["N", 0.6696, 0.1628, 0.0143], ["N", 0.8321, 0.498, 0.0143], ["N", 0.0034, 0.8361, 0.0152], ["N", 0.0019, 0.3332, 0.0125], ["Ga", 0.1677, 0.6675, 0.0562], ["Ga", 0.3341, 0.9996, 0.0561], ["Ga", 0.1667, 0.1671, 0.0559], ["Ga", 0.3336, 0.5005, 0.056], ["Ga", 0.5002, 0.8331, 0.0556], ["Ga", 0.4993, 0.333, 0.0569], ["Ga", 0.666, 0.6667, 0.0569], ["Ga", 0.8332, 0.999, 0.0556], ["Ga", 0.6672, 0.1653, 0.0563], ["Ga", 0.8332, 0.4995, 0.0568], ["Ga", 0.0012, 0.8348, 0.0569], ["Ga", 0.0001, 0.3327, 0.0556], ["N", 0.0, 0.5, 0.0703], ["N", 0.1667, 0.8333, 0.0703], ["N", 0.0, 0.0, 0.0703], ["N", 0.1667, 0.3333, 0.0703], ["N", 0.3333, 0.6667, 0.0703], ["N", 0.3333, 0.1667, 0.0703], ["N", 0.5, 0.5, 0.0703], ["N", 0.6667, 0.8333, 0.0703], ["N", 0.5, 0.0, 0.0703], ["N", 0.6667, 0.3333, 0.0703], ["N", 0.8333, 0.6667, 0.0703], ["N", 0.8333, 0.1667, 0.0703], ["Ga", 0.0, 0.5, 0.1128], ["Ga", 0.1667, 0.8333, 0.1128], ["Ga", 0.0, 0.0, 0.1128], ["Ga", 0.1667, 0.3333, 0.1128], ["Ga", 0.3333, 0.6667, 0.1128], ["Ga", 0.3333, 0.1667, 0.1128], ["Ga", 0.5, 0.5, 0.1128], ["Ga", 0.6667, 0.8333, 0.1128], ["Ga", 0.5, 0.0, 0.1128], ["Ga", 0.6667, 0.3333, 0.1128], ["Ga", 0.8333, 0.6667, 0.1128], ["Ga", 0.8333, 0.1667, 0.1128], ["N", 0.1667, 0.6667, 0.1267], ["N", 0.3333, 1.0, 0.1267], ["N", 0.1667, 0.1667, 0.1267], ["N", 0.3333, 0.5, 0.1267], ["N", 0.5, 0.8333, 0.1267], ["N", 0.5, 0.3333, 0.1267], ["N", 0.6667, 0.6667, 0.1267], ["N", 0.8333, 1.0, 0.1267], ["N", 0.6667, 0.1667, 0.1267], ["N", 0.8333, 0.5, 0.1267], ["N", 0.0, 0.8333, 0.1267], ["N", 1.0, 0.3333, 0.1267], ["Ga", 0.1667, 0.6667, 0.1692], ["Ga", 0.3333, 1.0, 0.1692], ["Ga", 0.1667, 0.1667, 0.1692], ["Ga", 0.3333, 0.5, 0.1692], ["Ga", 0.5, 0.8333, 0.1692], ["Ga", 0.5, 0.3333, 0.1692], ["Ga", 0.6667, 0.6667, 0.1692], ["Ga", 0.8333, 1.0, 0.1692], ["Ga", 0.6667, 0.1667, 0.1692], ["Ga", 0.8333, 0.5, 0.1692], ["Ga", 0.0, 0.8333, 0.1692], ["Ga", 1.0, 0.3333, 0.1692], ["N", 0.0, 0.5, 0.1832], ["N", 0.1667, 0.8333, 0.1832], ["N", 0.0, 0.0, 0.1832], ["N", 0.1667, 0.3333, 0.1832], ["N", 0.3333, 0.6667, 0.1832], ["N", 0.3333, 0.1667, 0.1832], ["N", 0.5, 0.5, 0.1832], ["N", 0.6667, 0.8333, 0.1832], ["N", 0.5, 0.0, 0.1832], ["N", 0.6667, 0.3333, 0.1832], ["N", 0.8333, 0.6667, 0.1832], ["N", 0.8333, 0.1667, 0.1832], ["Ga", 0.0, 0.5, 0.2257], ["Ga", 0.1667, 0.8333, 0.2257], ["Ga", 0.0, 0.0, 0.2257], ["Ga", 0.1667, 0.3333, 0.2257], ["Ga", 0.3333, 0.6667, 0.2257], ["Ga", 0.3333, 0.1667, 0.2257], ["Ga", 0.5, 0.5, 0.2257], ["Ga", 0.6667, 0.8333, 0.2257], ["Ga", 0.5, 0.0, 0.2257], ["Ga", 0.6667, 0.3333, 0.2257], ["Ga", 0.8333, 0.6667, 0.2257], ["Ga", 0.8333, 0.1667, 0.2257], ["N", 0.1667, 0.6667, 0.2396], ["N", 0.3333, 1.0, 0.2396], ["N", 0.1667, 0.1667, 0.2396], ["N", 0.3333, 0.5, 0.2396], ["N", 0.5, 0.8333, 0.2396], ["N", 0.5, 0.3333, 0.2396], ["N", 0.6667, 0.6667, 0.2396], ["N", 0.8333, 1.0, 0.2396], ["N", 0.6667, 0.1667, 0.2396], ["N", 0.8333, 0.5, 0.2396], ["N", 0.0, 0.8333, 0.2396], ["N", 1.0, 0.3333, 0.2396], ["H", 0.3333, 1.0, 0.2617], ["H", 0.1667, 0.1667, 0.2617], ["H", 0.3333, 0.5, 0.2617], ["H", 0.5, 0.8333, 0.2617], ["H", 0.6667, 0.6667, 0.2617], ["H", 0.6667, 0.1667, 0.2617], ["H", 0.8333, 0.5, 0.2617], ["H", 0.0, 0.8333, 0.2617], ["H", 1.0, 0.3333, 0.2617], ["O", 0.0258, 0.9908, 0.6479], ["O", 0.2256, 0.9401, 0.7984], ["O", 0.3489, 0.3922, 0.8647], ["O", 0.472, 0.9867, 0.6487], ["O", 0.75, 0.2427, 0.8564], ["O", 0.3296, 0.67, 0.9577], ["Ta", 0.4842, 0.307, 0.7478], ["Sn", 0.1429, 0.4988, 0.9346], ["O", 0.7943, 0.156, 0.6483], ["Sn", 0.2073, 0.3769, 0.7212], ["O", 0.0563, 0.1787, 0.7056], ["O", 0.088, 0.8609, 0.9079], ["Sn", 0.7588, 0.8934, 0.8773], ["O", 0.5872, 0.1924, 0.7545], ["O", 0.2019, 0.3682, 0.9588], ["O", 0.8453, 0.8235, 0.8483], ["O", 0.1822, 0.802, 0.8555], ["Sn", 0.9876, 0.6773, 0.9359], ["O", 0.9986, 0.6585, 0.6942], ["Ta", 0.5941, 0.0634, 0.8434], ["O", 0.3527, 0.1857, 0.6505], ["O", 0.6265, 0.4829, 0.761], ["O", 0.3661, 0.3799, 0.7429], ["Sn", 0.0135, 0.8338, 0.6743], ["O", 0.6179, 0.7096, 0.8009], ["Sn", 0.9037, 0.0029, 0.7313], ["O", 0.5192, 0.487, 0.9613], ["O", 0.6316, 0.7768, 0.9594], ["O", 0.5318, 0.5375, 0.6498], ["O", 0.0928, 0.3854, 0.7516], ["Sn", 0.4334, 0.0263, 0.7824], ["O", 0.8409, 0.6909, 0.964], ["O", 0.5182, 0.5668, 0.9111], ["O", 0.1449, 0.841, 0.9602], ["O", 0.0119, 0.5321, 0.9611], ["O", 0.5828, 0.7113, 0.8658], ["O", 0.1875, 0.2802, 0.8028], ["O", 0.187, 0.0094, 0.6919], ["O", 0.8351, 0.1218, 0.7567], ["O", 0.4963, 0.9142, 0.808], ["Ta", 0.8282, 0.8303, 0.8091], ["Sn", 0.3768, 0.0251, 0.6838], ["O", 0.1576, 0.8156, 0.6489], ["O", 0.4298, 0.6638, 0.7609], ["O", 0.3871, 0.755, 0.8995], ["Ta", 0.168, 0.0166, 0.9351], ["O", 0.6689, 0.9556, 0.9094], ["Sn", 0.508, 0.8301, 0.9368], ["O", 0.3639, 0.1728, 0.775], ["O", 0.1338, 0.6591, 0.9118], ["O", 0.455, 0.2347, 0.7075], ["O", 0.795, 0.8354, 0.7591], ["O", 0.8387, 0.1339, 0.9599], ["Sn", 0.4964, 0.3688, 0.6735], ["Sn", 0.406, 0.7089, 0.8031], ["O", 0.6594, 0.3555, 0.6515], ["O", 0.8342, 0.3595, 0.7102], ["Ta", 0.6912, 0.6391, 0.9327], ["Sn", 0.0164, 0.2311, 0.7803], ["O", 0.4824, 0.303, 0.9156], ["Sn", 0.3623, 0.3787, 0.9309], ["O", 0.3126, 0.3578, 0.6864], ["O", 0.0712, 0.3408, 0.856], ["O", 0.6818, 0.8435, 0.6501], ["O", 0.4363, 0.906, 0.748], ["O", 0.7965, 0.56, 0.9181], ["O", 0.0735, 0.0935, 0.758], ["Sn", 0.8343, 0.1608, 0.9184], ["O", 0.5761, 0.097, 0.6968], ["Ta", 0.4032, 0.5776, 0.8745], ["O", 0.9107, 0.2949, 0.805], ["O", 0.6742, 0.5179, 0.6953], ["O", 0.9865, 0.5019, 0.6511], ["O", 0.111, 0.2815, 0.6454], ["O", 0.5139, 0.8274, 0.6913], ["O", 0.668, 0.19, 0.9115], ["O", 0.2012, 0.1824, 0.9113], ["O", 0.8355, 0.686, 0.6512], ["Sn", 0.1474, 0.2198, 0.8699], ["O", 0.0328, 0.0087, 0.9595], ["O", 0.9784, 0.5493, 0.8347], ["O", 0.9767, 0.3567, 0.913], ["O", 0.5586, 0.6663, 0.7162], ["O", 0.5048, 0.9905, 0.958], ["Ta", 0.5255, 0.178, 0.9333], ["O", 0.9456, 0.0224, 0.8056], ["Sn", 0.1575, 0.1689, 0.6703], ["Ta", 0.9301, 0.3654, 0.8415], ["O", 0.2644, 0.4696, 0.9072], ["O", 0.3318, 0.6177, 0.8403], ["O", 0.9302, 0.0908, 0.888], ["O", 0.1705, 0.087, 0.8457], ["O", 0.5448, 0.1532, 0.8147], ["Sn", 0.6761, 0.6987, 0.6789], ["O", 0.2223, 0.6896, 0.7916], ["O", 0.3427, 0.0058, 0.9163], ["O", 0.7663, 0.0342, 0.7068], ["O", 0.4463, 0.9775, 0.8686], ["O", 0.9414, 0.7541, 0.8009], ["Sn", 0.1048, 0.7362, 0.8157], ["O", 0.7036, 0.9764, 0.8436], ["O", 0.7891, 0.7962, 0.9111], ["O", 0.8673, 0.8456, 0.6994], ["O", 0.2447, 0.5776, 0.7085], ["O", 0.3283, 0.1445, 0.9601], ["Sn", 0.1677, 0.6543, 0.6736], ["Ta", 0.2687, 0.842, 0.8908], ["Sn", 0.6127, 0.655, 0.7576], ["O", 0.2865, 0.8246, 0.7007], ["Sn", 0.8272, 0.4759, 0.6792], ["O", 0.6293, 0.2861, 0.9642], ["Ta", 0.4055, 0.7558, 0.7234], ["Sn", 0.7273, 0.1764, 0.7288], ["O", 0.2996, 0.6391, 0.6485], ["Sn", 0.1728, 0.0944, 0.8018], ["Sn", 0.6516, 0.9996, 0.6699]]}, "definitions": "The barrier for holes is the channel's valence edge less the insulator's, and that for electrons is the insulator's conduction edge less the channel's. By our own rule, the glass's valence edge passes over one filled level for every 20 anions, which in oxides usually puts it 0.2 to 0.7 eV under the highest, and with nitrogen can put it further. Its conduction edge passes over up to as many empty levels that are spread over fewer than ten atoms.", "run_times": ["r²SCAN and HSE06 on the channel's crystal (4 atoms): 11 s on 16 vCPUs (Intel Xeon).", "melt, quench and vibrations of the glass with PET-MAD, 6 runs (104 atoms): 1,802 to 2,399 s each on 4 vCPUs (AMD EPYC).", "r²SCAN relaxation of the glass in the DFT code, 6 runs (104 atoms): 273 to 554 s each on 16 vCPUs (Intel Xeon).", "levels of the glass in the DFT code, once with HSE06 and twice with dielectric-dependent PBE0, 6 runs (104 atoms): 422 to 854 s each on 16 vCPUs (Intel Xeon).", "melt and quench of the insulator on the channel with PET-MAD, 10 runs (284 atoms): 548 to 3,017 s each on 16 vCPUs (AMD EPYC, Intel Xeon).", "r²SCAN relaxation of the stack in the DFT code, 10 runs (374 atoms): 491 to 1,434 s each on 16 vCPUs (Intel Xeon)."]}